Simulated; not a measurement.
{"formula": "LaNiBi", "space_group": "F-43m", "property": "phonon spectrum", "method": {"name": "harmonic phonons by finite displacements in r²SCAN", "program": "The DFT code for the forces and phonopy 4.13 for the interpolation, with our own scripts for the force constants and sums", "known_error": "In our tests of r²SCAN on insulators without moments, the highest optical frequency at Γ, without any longitudinal shift, was typically 1.3% from the measured one (91 crystals) and the entropy at 298 K 1.2% (62), with nine in ten within about 6 and 4%, but one soft polar mode was 30% too low."}, "notes": ["The force constants are from frozen waves at 6 distinct wavevectors, on a superlattice that is at least 13 Å across.", "The LO–TO splitting is from Born charges and ε∞ found by perturbation theory with r²SCAN.", "The optical frequencies at Γ are without the shift of the longitudinal modes.", "The sums over the modes are given whether or not the crystal survives to each temperature, and leave out anharmonicity and thermal expansion.", "An instability between the calculated wavevectors could be missed, as could a weak one to a uniform strain.", "The Debye temperature is that of a Debye spectrum with the same mean frequency, and can lie far from the usual one, which rests on the sound waves.", "The dispersion's lines are in the reciprocal axes of the conventional cell, and run from Γ up to the wave that doubles the primitive cell. A point with * is interpolated, which is least sure for the lowest branches, and can make a real mode imaginary. At ζ = 0 the longitudinal modes have their shift for that direction.", "The vibrations are calculated without spin–orbit coupling, which can shift them with such heavy atoms.", "The remaining notes are on the crystal's structure and ground state.", "Without spin–orbit coupling, the gap in r²SCAN of a compound of Pb, Bi or Po can be far wider than the real one, as it is in PbTe and Bi₂Te₃.", "With spin–orbit coupling a gap in r²SCAN is usually too narrow, so it needn't be nearer the real one than the gap without."], "caution": "The crystal's structure or ground state is in some doubt; see the notes after the results.", "structure": {"cell": {"a": 6.705}, "sites": [["La", "4a", 0, 0, 0], ["Ni", "4c", 0.25, 0.25, 0.25], ["Bi", "4b", 0.5, 0.5, 0.5]], "relaxed_in": "r²SCAN", "starting_structure": "a calculated one from the Open Quantum Materials Database"}, "values": {"has_imaginary_modes": false, "highest_frequency_cm-1": 150, "optical_frequencies_at_gamma_cm-1": [108, 108, 108, 139, 139, 139], "highest_longitudinal_frequency_at_gamma_cm-1": 145, "frequencies_at_zone_boundary_cm-1": {"X": [59, 61, 61, 93, 93, 115, 139, 139, 150], "L": [83, 83, 97, 98, 98, 116, 123, 123, 143]}, "dispersion_cm-1": {"(ζ, 0, 0)": {"ζ = 0": [0, 0, 0, 108, 108, 111, 139, 139, 145], "ζ = 1/4*": [21, 21, 52, 107, 107, 111, 139, 139, 140], "ζ = 1/2": [39, 39, 91, 103, 103, 103, 136, 140, 140], "ζ = 3/4*": [54, 54, 74, 97, 97, 112, 139, 139, 144], "ζ = 1": [59, 61, 61, 93, 93, 115, 139, 139, 150]}, "(ζ, ζ, 0)": {"ζ = 0": [0, 0, 0, 108, 108, 111, 139, 139, 145], "ζ = 1/4*": [30, 47, 62, 106, 107, 111, 131, 139, 143], "ζ = 1/2": [52, 83, 93, 99, 102, 110, 121, 137, 144], "ζ = 3/4*": [58, 75, 78, 93, 93, 118, 131, 136, 149], "ζ = 1": [59, 61, 61, 93, 93, 115, 139, 139, 150]}, "(ζ, ζ, ζ)": {"ζ = 0": [0, 0, 0, 108, 108, 111, 139, 139, 145], "ζ = 1/8*": [26, 26, 38, 107, 107, 111, 137, 137, 145], "ζ = 1/4*": [51, 51, 70, 106, 106, 111, 132, 132, 145], "ζ = 3/8*": [72, 72, 92, 103, 103, 113, 126, 126, 144], "ζ = 1/2": [83, 83, 97, 98, 98, 116, 123, 123, 143]}}, "density_of_states": {"bin_width_cm-1": 10, "percent_of_modes": [0, 0, 1, 1, 2, 6, 7, 6, 7, 15, 12, 9, 8, 14, 11]}, "mean_frequency_cm-1": 103, "mean_frequency_by_element_cm-1": {"La": 118, "Ni": 102, "Bi": 89}, "debye_temperature_of_the_mean_frequency_K": 198, "widest_gap_cm-1": 0, "zero_point_energy_meV_per_atom": 19.2, "vibrational_free_energy_meV_per_atom": {"50 K": 18, "100 K": 11, "200 K": -17, "298 K": -57, "600 K": -224, "1000 K": -507}, "vibrational_entropy_J_per_K_mol_atoms": {"50 K": 6.8, "100 K": 18.7, "200 K": 34.3, "298 K": 43.9, "600 K": 61.2, "1000 K": 73.9}, "isochoric_heat_capacity_J_per_K_mol_atoms": {"50 K": 12.8, "100 K": 20.7, "200 K": 23.8, "298 K": 24.4, "600 K": 24.8, "1000 K": 24.9}, "isochoric_specific_heat_at_298_K_J_per_g_K": 0.18, "mean_on_site_force_constant_N_per_m": {"La": 122, "Ni": 37, "Bi": 109}, "rms_displacement_along_one_axis_at_298_K_Å": {"La": 0.081, "Ni": 0.12, "Bi": 0.083}, "rms_displacement_along_one_axis_at_0_K_Å": {"La": 0.034, "Ni": 0.054, "Bi": 0.032}}, "ground_state": {"method": "r²SCAN", "program": "dft", "energy_above_hull_meV_per_atom": 115, "magnetic_order": "none"}, "notes_on_the_results": {"notes": ["The zone's boundary is listed only where a wave doubles the cell. The softest mode there has 68% of its kinetic energy on Bi and 32% on La, and moves the atoms mostly along the wavevector. Bi moves furthest.", "The spectrum has no gap wider than 6 cm⁻¹.", "The remaining notes are on the crystal's structure and ground state.", "Learned potentials relaxed some other structures of this formula and put them higher, and DFT didn't calculate them, so one may still be lower."]}, "run_times": {"this_property": ["r²SCAN single point, 3 runs (3 atoms, 864 k-points): 9 to 32 s each on 4 vCPUs (AMD EPYC), summing to 71 s.", "r²SCAN single point, 12 runs: from 16 s (6 atoms, 432 k-points) to 39 s (12 atoms, 216 k-points) on 16 vCPUs (AMD EPYC), summing to 5.7 min.", "r²SCAN DFPT permittivity and Born charges with their ground state (3 atoms, 7×7×7 k-mesh, further k-points of its own for the field's response): 27 s on 4 vCPUs (AMD EPYC).", "phonopy, phonon spectrum and thermal properties from given force constants (3 atoms): 1 s on 4 vCPUs (AMD EPYC).", "phonopy, phonon density of states from given force constants (3 atoms): 2 s on 4 vCPUs (AMD EPYC).", "phonopy, phonon dispersion from given force constants (3 atoms): 1 s on 4 vCPUs (AMD EPYC).", "Together these used 97 vCPU-minutes."]}}